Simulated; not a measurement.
{"formula": "V2MoPt", "space_group": "P4/mmm", "property": "relaxed structure and formation energy", "method": {"name": "r²SCAN", "program": "dft", "known_error": "On magnetic metals in our tests, it missed measured formation enthalpies by 0.08 eV per atom and volumes by 2% on average. Its competing phases and elements may have used any of our builds. Put on one zero, their energies agreed within 0.13 meV per atom in nine of ten, but about one magnetic run in fifty ended in another state."}, "notes": ["A learned potential took the relaxation's first steps, and DFT finished it. No distortion of lower symmetry was looked for, except any that an order of spins or orbitals brings, so the crystal may be unstable against one.", "The values with spin–orbit coupling rest on a further run, with no atom moved and the spins started along c. All the others leave it out.", "The hull is built from a list of measured and predicted phases of these elements, in the same method. Most of those were relaxed by a learned potential and then loosely by DFT, which in a few left the potential's cell as it was.", "In our tests the cohesive energies of 22 transition metals missed by 0.4 eV per atom on average, and a compound carries its elements' errors in proportion.", "The states at the Fermi level are averaged over about 0.1 eV.", "The formation energy is relative to bcc V, bcc Mo and fcc Pt.", "Our list of phases has no other structure of this formula, so none was compared.", "r²SCAN can give a metal moments that are too large, or that the real one lacks, and can choose the wrong order."], "caution": "Some of these results are doubtful; see the notes after them.", "values": {"formation_energy_eV_per_atom": -0.311, "energy_above_hull_meV_per_atom": 116, "cohesive_energy_eV_per_atom": 5.47, "band_gap_eV": 0.0, "states_at_fermi_level_per_eV_per_atom": 0.89, "unenhanced_sommerfeld_coefficient_mJ_per_K2_per_mol_of_atoms": 2.09, "density_g_per_cm3": 11.33, "volume_Å3_per_atom": 14.4, "magnetic_order": "antiferromagnetic", "kind_of_order_is_decided_in_this_method": false, "net_moment_μB_per_formula_unit": 0.0, "formation_energy_with_spin_orbit_eV_per_atom": -0.309, "band_gap_with_spin_orbit_eV": 0.0, "states_at_fermi_level_with_spin_orbit_per_eV_per_atom": 0.91, "dimensions_of_bonding": 3, "is_polar": false, "nearest_neighbours_Å": {"V–Mo": 2.61, "V–Pt": 2.7}, "neighbours": {"V": "4 Mo at 2.61 Å, 4 Pt at 2.70 Å and 6 V (1 at 2.86, 4 at 3.10 and 1 at 3.15 Å)", "Mo": "8 V at 2.61 Å, 2 Pt at 3.00 Å and 4 Mo at 3.10 Å", "Pt": "8 V at 2.70 Å, 2 Mo at 3.00 Å and 4 Pt at 3.10 Å"}, "lowest_mixture_of_other_formulas": [{"formula": "VMo2", "space_group": "I4/mmm", "share_of_atoms": 0.375, "formation_energy_eV_per_atom": -0.131, "structure_is_from": "Alexandria"}, {"formula": "VPt", "space_group": "Pmma", "share_of_atoms": 0.375, "formation_energy_eV_per_atom": -0.678, "structure_is_from": "the Materials Project"}, {"formula": "V3Pt", "space_group": "Pm-3n", "share_of_atoms": 0.25, "formation_energy_eV_per_atom": -0.492, "structure_is_from": "the Materials Project"}], "energy_above_that_mixture_meV_per_atom": 116}, "structure": {"cell": {"a": 3.097, "c": 6.006}, "sites": [["V", "2g", 0, 0, 0.2378], ["Mo", "1c", 0.5, 0.5, 0], ["Pt", "1d", 0.5, 0.5, 0.5]], "relaxed_in": "r²SCAN", "before_relaxation": {"source": "a calculated one from the Alexandria database", "space_group": "P4/mmm", "cell": {"a": 3.117, "c": 6.016}, "sites": [["V", "2g", 0, 0, 0.2356], ["Mo", "1c", 0.5, 0.5, 0], ["Pt", "1d", 0.5, 0.5, 0.5]]}}, "notes_on_the_results": {"notes": ["The magnetic order is undecided, since the lowest states are too close to rank with confidence."]}, "run_times": {"relaxation_and_ground_state": ["The learned potential PET-OMat, first guess at the structure, which DFT may not use (4 atoms): 10 s on 4 vCPUs (AMD EPYC).", "r²SCAN single point, 7 runs (spin-polarised): from 12 s (4 atoms, 144 k-points) to 6.3 min (8 atoms, 400 k-points, light settings) on 4 vCPUs (Intel Xeon), summing to 18 min.", "r²SCAN single point, 2 runs (8 atoms, 400 k-points, spin-polarised, light settings): 32 to 59 s each on 16 vCPUs.", "r²SCAN relaxation, 2 runs (4 atoms, 648 k-points, 5 steps): 16 s and 20 s (spin-polarised) on 4 vCPUs (Intel Xeon).", "r²SCAN relaxation, 6 runs: from 11 s (4 atoms, 3,600 k-points, 5 steps) to 47 s (8 atoms, 1,800 k-points, spin-polarised, 4 steps) on 16 vCPUs (Intel Xeon), summing to 2.4 min.", "r²SCAN single point, 9 runs (light settings): from 8 s (4 atoms, 810 k-points) to 44 s (8 atoms, 400 k-points, spin-polarised) on 4 vCPUs (Intel Xeon), summing to 3.2 min.", "r²SCAN single point (8 atoms, 1,800 k-points, spin-polarised): 26 s on 16 vCPUs (Intel Xeon).", "r²SCAN relaxation (8 atoms, 360 k-points, spin-polarised, 6 steps): 69 s on 16 vCPUs (Intel Xeon).", "r²SCAN single point with band energies (8 atoms, 1,800 k-points, bands at 196 k-points, spin-polarised): 35 s on 16 vCPUs (Intel Xeon).", "r²SCAN single point with density of states (8 atoms, 200 k-points, 1,600-point k-mesh for the density of states, spin-polarised): 15 s on 16 vCPUs (Intel Xeon).", "r²SCAN+SOC single point with density of states (8 atoms, 200 k-points, 1,600-point k-mesh for the density of states): 46 s on 16 vCPUs (Intel Xeon).", "Together these used 3.4 vCPU-hours."]}}